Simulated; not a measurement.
{"formula": "C32H36N8O2Tl2", "space_group": "P-1", "property": "band gap", "method": {"name": "HSE06, without phonons or spin–orbit coupling, but for the values that name the coupling", "program": "dft", "known_error": "In our tests on crystals other than halides to which it gave 4 to 6 eV, HSE06 missed 14 measured band gaps by 0.4 eV on average, nearly always too narrow, and 28 edges of absorption by as much, either way."}, "notes": ["The change that spin–orbit coupling makes to the gap is from HSE06 made self-consistent with it.", "Coordinates of k are in the reciprocal axes of the conventional cell."], "values": {"band_gap_eV": 5.41, "gap_type": "direct", "valence_top_at": "zone-boundary point k = (0, 0, 0.5)", "conduction_bottom_at": "zone-boundary point k = (0, 0, 0.5)", "least_direct_gap_eV": 5.41, "band_gap_with_spin_orbit_eV": 5.38, "least_direct_gap_with_spin_orbit_eV": 5.38}, "structure": {"cell": {"a": 7.513, "b": 9.593, "c": 11.273, "alpha": 108.42, "beta": 97.54, "gamma": 91.74}, "sites": [["Tl", "2i", 0.2405, 0.0822, 0.4046], ["C", "2i", 0.0016, 0.8092, 0.0178], ["C", "2i", 0.0414, 0.9242, 0.1318], ["C", "2i", 0.0853, 0.6786, 0.0008], ["C", "2i", 0.1025, 0.461, 0.3537], ["C", "2i", 0.1656, 0.9089, 0.2292], ["C", "2i", 0.2079, 0.6627, 0.0986], ["C", "2i", 0.2328, 0.2484, 0.6855], ["C", "2i", 0.2491, 0.7776, 0.2125], ["C", "2i", 0.281, 0.3591, 0.8012], ["C", "2i", 0.3016, 0.2572, 0.5791], ["C", "2i", 0.3518, 0.8633, 0.709], ["C", "2i", 0.3961, 0.4794, 0.8101], ["C", "2i", 0.4179, 0.377, 0.5884], ["C", "2i", 0.4452, 0.8579, 0.8317], ["C", "2i", 0.4643, 0.4887, 0.7037], ["C", "2i", 0.4581, 0.0064, 0.937], ["O", "2i", 0.1264, 0.3083, 0.296], ["N", "2i", 0.1431, 0.8598, 0.5596], ["N", "2i", 0.1748, 0.8337, 0.6699], ["N", "2i", 0.2953, 0.9019, 0.5323], ["N", "2i", 0.429, 0.9062, 0.6247], ["H", "2i", 0.0265, 0.9754, 0.8556], ["H", "2i", 0.04, 0.521, 0.643], ["H", "2i", 0.0121, 0.2549, 0.2968], ["H", "2i", 0.0539, 0.5894, 0.9119], ["H", "2i", 0.0952, 0.1799, 0.0584], ["H", "2i", 0.1537, 0.5246, 0.2987], ["H", "2i", 0.1753, 0.5024, 0.4504], ["H", "2i", 0.1416, 0.156, 0.6798], ["H", "2i", 0.2274, 0.3504, 0.8836], ["H", "2i", 0.2723, 0.5606, 0.087], ["H", "2i", 0.346, 0.7637, 0.2874], ["H", "2i", 0.3234, 0.0457, 0.9442], ["H", "2i", 0.3703, 0.776, 0.8585], ["H", "2i", 0.4334, 0.5656, 0.9004], ["H", "2i", 0.4193, 0.1782, 0.1793], ["H", "2i", 0.4752, 0.3831, 0.5064], ["H", "2i", 0.4438, 0.4188, 0.2894], ["H", "2i", 0.4621, 0.9118, 0.0874]], "relaxed_in": "r²SCAN+rVV10", "starting_structure": "a measured one from the Crystallography Open Database"}, "ground_state": {"method": "r²SCAN+rVV10", "program": "dft", "energy_above_hull_meV_per_atom": 246, "band_gap_eV": 4.58, "band_gap_with_spin_orbit_eV": 4.54, "magnetic_order": "none"}, "notes_on_the_results": {"notes": ["The valence bands are as high at Γ, to within 0.01 eV."]}, "run_times": {"this_property": ["HSE06 single point with band energies, 2 runs (80 atoms): 37 s (8 k-points, bands at 2 k-points) and 58 s (12 k-points, bands at 9 k-points) on 32 vCPUs (AMD EPYC).", "HSE06+SOC single point with band energies (80 atoms, 8 k-points, bands at 2 k-points): 3.1 min on 32 vCPUs (AMD EPYC).", "Together these used 2.5 vCPU-hours."]}}